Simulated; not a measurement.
{"formula": "Co2Fe0.75Hf0.25Al", "space_group": "Fm-3m", "property": "random alloy", "of": {"alloy": "Co2Fe1-xHfxAl", "x": 0.25}, "method": {"name": "r²SCAN on a special quasirandom cell of 64 atoms, at 0 K and without the entropy of mixing", "program": "The DFT code, and icet 4.0 for the arrangement", "known_error": "We have no test on such alloys, and in our tests on eight alloys of two metals, the mixing energy missed the measured or fitted one by 17 meV per atom on average, and by 48 in Cu–Au."}, "notes": ["In our tests on metals, r²SCAN made strong magnets' moments 14% too large on average, and gave moments to many that have no magnetic order, which can also shift a mixing energy.", "The cell holds only 4 Hf atoms, so it is a rough stand-in for a random alloy.", "The distances are means over each shared site's 8 nearest atoms.", "r²SCAN puts the magnetic metals Cr, Fe and Co too low in energy beside many of their compounds, so one that has been made can seem unstable, most of all where that element is among its competing phases. In our tests, the formation energies of CoSb, Co₂P, Zr₂Co, HfCo₂, FeGe, FeSi and Cr₃Si lay about 0.1 to 0.2 eV per atom above measured ones, but those of Pt's alloys with Cr or Fe (CrPt₃, FePt, FePt₃ and Fe₃Pt) lay about as far below."], "caution": "Some of these results are doubtful; see the notes after them.", "structure": {"cell": {"a": 5.753}, "sites": [["Co", "8c", 0.25, 0.25, 0.25], [{"Fe": 0.75, "Hf": 0.25}, "4a", 0, 0, 0], ["Al", "4b", 0.5, 0.5, 0.5]], "relaxed_in": "r²SCAN", "starting_structure": "one between the relaxed Co2FeAl and Co2HfAl, both begun in the structure of Co2FeAl, which is a calculated one from the Materials Project"}, "values": {"mixing_energy_meV_per_atom": 36.3, "interaction_parameter_eV_per_shared_site": 0.775, "formation_energy_eV_per_atom": -0.397, "net_spin_moment_μB_per_atom": 1.0, "mean_sizes_of_spin_moments_in_atomic_spheres_μB": {"Co": 1.17, "Fe": 2.96, "Hf": 0.21, "Al": 0.07}, "density_g_per_cm3": 8.07, "volume_Å3_per_atom": 11.9, "volume_above_vegards_law_percent": 0.1, "mean_nearest_neighbour_distances_Å": {"Co–Fe": 2.47, "Co–Hf": 2.55}}, "ground_state": {"method": "r²SCAN", "program": "dft", "energy_above_hull_meV_per_atom": 36}, "notes_on_the_results": {"notes": ["Those differ slightly, which adds to the error of any difference between the runs, and can by itself fail a check.", "The mixing energy takes the end members on their usual meshes, and would be 35.8 meV per atom with them on the cell's own k-points. In our tests on small cells of metals, the k-points left errors of up to 4 meV per atom in the mixing energy.", "The cell's spins were started in the ferromagnetic order that was found for Co2FeAl. Another cell, which was started in Co2HfAl's order, gave a mixing energy of 36.3 meV per atom, at x = 0.25. No other start was tried, so a lower state may exist, and a real alloy's spins may be disordered. The mixing energy is taken from each end member's own lowest state, which for Co2HfAl is antiferromagnetic.", "Of its spins, 4 of the 4 on Hf ended against the net moment, and none had turned over.", "The structure is the supercell's average, in Co2FeAl's symmetry, and the atoms lie up to 0.14 Å from its sites. A learned potential took the relaxation's first steps, and DFT finished it.", "The formation energy is relative to ferromagnetic fcc Co (lower in r²SCAN than its usual form), ferromagnetic bcc Fe, hcp Hf and fcc Al."]}, "run_times": {"this_property": ["r²SCAN single point, 7 runs: from 4 s (4 atoms, 1,024 k-points, light settings) to 24 s (8 atoms, 512 k-points, spin-polarised, light settings) on 4 vCPUs (Intel Xeon), summing to 88 s.", "r²SCAN single point (16 atoms, 256 k-points, spin-polarised, light settings): 9 s on 16 vCPUs (Intel Xeon).", "r²SCAN relaxation (4 atoms, 9×9×9 k-mesh, spin-polarised, 7 steps): 15 s on 4 vCPUs (Intel Xeon).", "r²SCAN relaxation, 3 runs (spin-polarised): from 6 s (4 atoms, 17×17×17 k-mesh, 5 steps) to 11 s (8 atoms, 392 k-points, 7 steps) on 16 vCPUs (Intel Xeon), summing to 25 s.", "r²SCAN single point, 4 runs (spin-polarised, light settings): from 7 s (4 atoms, 1,024 k-points) to 5.5 min (8 atoms, 512 k-points) on 4 vCPUs, summing to 6.2 min.", "r²SCAN single point with band energies, 2 runs (4 atoms, 17×17×17 k-mesh, spin-polarised): 11 s (bands at 5 k-points) and 19 s (bands at 145 k-points) on 4 vCPUs (Intel Xeon).", "The learned potential PET-OMat, first guess at the structure, which DFT may not use (4 atoms): 10 s on 4 vCPUs (AMD EPYC).", "r²SCAN single point, 12 runs: from 5 s (4 atoms, 9×9×9 k-mesh, light settings) to 44 s (8 atoms, 1,000 k-points, spin-polarised) on 4 vCPUs (AMD EPYC), summing to 3.0 min.", "r²SCAN single point, 2 runs (64 atoms, 5×5×5 k-mesh, spin-polarised): 7.8 to 8.5 min each on 16 vCPUs (AMD EPYC).", "r²SCAN relaxation (4 atoms, 9×9×9 k-mesh, spin-polarised, 5 steps): 11 s on 4 vCPUs (AMD EPYC).", "r²SCAN relaxation, 4 runs (spin-polarised): from 5 s (4 atoms, 16×16×16 k-mesh, 2 steps) to 8.8 min (64 atoms, 4×4×4 k-mesh, 4 steps) on 16 vCPUs (AMD EPYC), summing to 17 min.", "r²SCAN single point with band energies (8 atoms, 768 k-points, bands at 207 k-points, spin-polarised): 13 s on 16 vCPUs (AMD EPYC).", "The learned potential PET-OMat, relaxations of the shaken end members, with the choice of their supercell, 2 runs (64 atoms): 16 to 17 s each on 4 vCPUs (AMD EPYC).", "icet and the learned potential PET-OMat, search for a special quasirandom structure, and its relaxation to start DFT from, 2 runs (64 atoms): 24 to 25 s each on 4 vCPUs (AMD EPYC).", "Together these used 10 vCPU-hours.", "Its runs, timed or not, include those on its pure end members."]}}